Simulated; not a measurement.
{"formula": "BaSrPt2", "space_group": "Amm2", "property": "orbital make-up of the electronic states", "method": {"name": "r²SCAN, with Löwdin's projections of the states", "program": "our DFT code", "known_error": "In our tests on 61 crystals, our DFT code and VASP agreed within 0.05 eV on a centre and 1 point on a share nine times in ten, but another choice of orbitals often changes a share by 10 to 60% of itself, and typically moves a centre by 0.1 eV, or by 0.3 for an early metal's d and 0.7 for a metal's p."}, "notes": ["Our DFT code projects the states on free atoms' orbitals, made orthogonal by Löwdin's method, and our own script averages over energy, so counts and shares are approximate.", "A shell's centre is the mean energy of the middle 80% of its filled states, over all its element's atoms, and its marks are the means around their 10% and 90% points. Its count includes its share of the bonds, so a formally empty shell has one too.", "Energies are from the Fermi level, and states are counted down to −12 eV, or −17 for Ba 5p. A shell may have gaps between its marks, so its centre is a mean and needn't be a level. Weight in a distant band can pull a mark far out, and the centre too.", "Densities of states are of both spins, and are converged to about 5%, except beside narrow peaks and in dips. Those at the Fermi level are averaged over about 0.1 eV, so beside a steep edge they take in its tail.", "The rest of the states lies in shells that aren't named, such as most elements' outer s, or in no orbital, as between the atoms. Most metals' empty p shells aren't projected on, so their neighbours' counts and shares take in part of that weight.", "The empty d shells of Ba and Sr are projected on for the shares, and not for the counts.", "The d shells of Ba and Sr are wide enough to take in part of the neighbours' states, so their weight at the Fermi level can be too high.", "These states are calculated without spin–orbit coupling, which would split Ba 5p and Pt 5d."], "caution": "The crystal's structure or ground state is in some doubt; see the notes after the results.", "structure": {"cell": {"a": 4.568, "b": 4.323, "c": 11.35}, "sites": [["Ba", "2a", 0, 0, 0], ["Sr", "2b", 0.5, 0, 0.2806], ["Pt", "2a", 0, 0, 0.7163], ["Pt", "2b", 0.5, 0, 0.5749]], "relaxed_in": "r²SCAN", "starting_structure": "a calculated one from the Alexandria database"}, "values": {"filled_shells": {"Ba 5p": {"electrons_per_atom": 6.0, "centre_eV": -13.09, "lower_mark_eV": -13.2, "upper_mark_eV": -12.6}, "Pt 5d": {"electrons_per_atom": 9.5, "centre_eV": -2.18, "lower_mark_eV": -3.3, "upper_mark_eV": -0.9}}, "states_at_the_fermi_level_per_eV_per_atom": 0.1, "mean_states_per_eV_per_atom_in_ranges_from_the_fermi_level": {"−1.5 to 0 eV": 1.09, "−0.3 to 0 eV": 0.2, "0 to 0.3 eV": 0.097, "0 to 1.5 eV": 0.35}, "shares_at_the_fermi_level_percent": {"Pt 5d": 37, "Ba 5d": 15, "Sr 4d": 13, "the rest": 36}, "states_at_the_fermi_level_per_eV_per_atom_of_its_element": {"Ba 5d": 0.06, "Sr 4d": 0.053, "Pt 5d": 0.076}}, "ground_state": {"method": "r²SCAN", "program": "our DFT code", "energy_above_hull_meV_per_atom": 54, "magnetic_order": "none"}, "notes_on_the_results": {"notes": ["Within 1.5 eV of the Fermi level the density of states, per eV and atom and averaged over about 0.1 eV, is highest (2.28) at the lower end of that range. Within 1.5 eV of the Fermi level it is lowest (0.057) at +0.05 eV.", "The remaining notes are on the crystal's structure and ground state.", "Another structure of this formula, one from OQMD in space group P-6m2, lies 40 meV per atom below the crystal.", "The ground state's bands, in r²SCAN, touch or overlap only slightly, and that functional can close a real gap."]}, "run_times": {"this_property": ["Our DFT code, r²SCAN single point with density of states, 2 runs (4 atoms, 7×7×7 k-mesh, 3,840-point k-mesh for the density of states): 19 to 32 s each on 16 vCPUs (Intel Xeon).", "Of these, the runs added for the analysis of the shells (methods run: r²SCAN) used 8.5 vCPU-minutes.", "Of these, the runs added for the analysis of the Fermi level (methods run: r²SCAN) used 5.1 vCPU-minutes.", "A calculation may also rest on runs that weren't added for it."]}}